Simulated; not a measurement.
{"formula": "NaFeInF6", "space_group": "P4_2nm", "property": "Bader charges", "method": {"name": "r²SCAN+U (U = 2.5 eV on Fe), with Bader's analysis of the density", "program": "our DFT code", "known_error": "In our tests on over 100 crystals, our DFT code's and VASP's mean charges of an element differed by 0.01 e in the median, and by about 0.3 e at most, in perchlorates, where our DFT code's match a calculation with all the electrons."}, "notes": ["A Bader charge is not an oxidation state: in a salt it's usually smaller, and in an alloy it also counts how the atoms share the space.", "Our own script averages the atoms' charges, and gives any maximum of the density on a bond between two like atoms of a non-metal or metalloid to those atoms.", "The remaining notes are on the crystal's structure and ground state.", "In our tests on five chlorides and bromides, the gap in r²SCAN with a U was up to 1.5 eV too narrow. We have tested no fluoride, whose gap may be several eV too narrow.", "r²SCAN+U can choose the wrong magnetic order, or give one to a crystal that really has none."], "caution": "The crystal's structure or ground state is in some doubt; see the notes after the results.", "structure": {"cell": {"a": 4.914, "c": 9.995}, "sites": [["Na", "2a", 0, 0, 0], ["Fe", "2a", 0, 0, 0.3334], ["In", "2a", 0, 0, 0.6665], ["F", "4c", 0.1845, 0.1845, 0.5012], ["F", "4c", 0.2027, 0.2027, 0.1758], ["F", "4c", 0.2075, 0.2075, 0.8201]], "relaxed_in": "r²SCAN+U (U = 2.5 eV on Fe)", "starting_structure": "a guess, made by putting other elements into another crystal's structure, and relaxing or resizing it with learned potentials"}, "values": {"mean_charges_e": {"Na": 0.91, "Fe": 1.62, "In": 2.2, "F": -0.79}, "mean_basin_volumes_Å3": {"Na": 7.8, "Fe": 9.9, "In": 11.3, "F": 15.3}}, "ground_state": {"method": "r²SCAN+U", "program": "our DFT code", "energy_above_hull_meV_per_atom": 1, "magnetic_order": "antiferromagnetic", "kind_of_order_is_decided_in_this_method": false}, "notes_on_the_results": {"notes": ["The remaining notes are on the crystal's structure and ground state.", "The magnetic order is undecided, since the lowest states are too close to rank with confidence.", "The gap depends on the order: in r²SCAN+U and on the same k-points, another state, with a net moment of 4.0 μB per formula unit, has a gap that is 0.12 eV narrower."]}, "run_times": {"this_property": ["Our DFT code, r²SCAN+U single point with Bader charges (36 atoms, 96 k-points, spin-polarised): 2.1 min on 16 vCPUs (Intel Xeon)."]}}